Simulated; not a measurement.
{"formula": "ZnS", "space_group": "R3m", "property": "refractive index and optical absorption", "method": {"name": "r²SCAN by independent particles, moved to HSE06's gap, without excitons, local fields, phonons or spin–orbit coupling", "program": "dft", "known_error": "In our tests on 54 crystals with direct gaps over 1.2 eV, it missed the refractive index measured below the gap by 3% on average, while Abbe numbers were about a quarter too high, and absorption near the edge was often only half the measured."}, "notes": ["The onsets share the error of HSE06's gap. In our tests on 150 semiconductors to which it gave 1 to 4 eV, HSE06 missed the measured gap by 0.3 eV on average, and was up to about 1 eV too narrow in ionic ones.", "The remaining notes are on the crystal's structure and ground state.", "A crystal with this formula and space group has been made, but this one began from another, predicted structure, and needn't have the same arrangement of atoms.", "The gap in r²SCAN is typically 20 to 30% too narrow, by our tests."], "values": {"refractive_index_at_long_wavelengths": 2.28, "electronic_permittivity": 5.21, "refractive_index_at_589_nm": 2.37, "birefringence_at_long_wavelengths": 0.006, "birefringence_at_589_nm": 0.007, "abbe_number": 20, "onset_of_direct_absorption_at_1_per_μm_eV": 3.43, "onset_above_band_gap_eV": 0.03, "onset_of_direct_absorption_at_10_per_μm_eV": 4.63, "direct_absorption_at_589_nm_per_μm": 0, "efficiency_of_an_ideal_solar_cell_0.5_μm_thick_by_direct_absorption_percent": 1.5}, "measured": ["Measured on ZnS (phase not stated): electronic permittivity 5.17.", "Measured on ZnS (phase not stated): electronic permittivity 5.13 (square of refractive index).", "Measured on ZnS (phase not stated): electronic permittivity 5.2 (optical dielectric constant).", "Measured on ZnS (phase not stated): refractive index 2.356 (298 K).", "Measured on ZnS (phase not stated): refractive index 2.3 (approximate).", "Measured on ZnS (phase not stated): refractive index 2.35 (nominal, over 0.4-20 um).", "Measured on ZnS (wurtzite, P63mc): size of the birefringence 0.004 (single crystal, at 1400 nm)."], "structure": {"cell": {"a": 3.809, "c": 56.071}, "sites": [["Zn", "3a", 0, 0, 0], ["Zn", "3a", 0, 0, 0.1112], ["Zn", "3a", 0, 0, 0.2223], ["Zn", "3a", 0, 0, 0.3889], ["Zn", "3a", 0, 0, 0.6112], ["Zn", "3a", 0, 0, 0.8334], ["S", "3a", 0, 0, 0.0416], ["S", "3a", 0, 0, 0.1528], ["S", "3a", 0, 0, 0.264], ["S", "3a", 0, 0, 0.4306], ["S", "3a", 0, 0, 0.6528], ["S", "3a", 0, 0, 0.8751]], "relaxed_in": "r²SCAN", "starting_structure": "a calculated one from the Materials Project"}, "ground_state": {"method": "r²SCAN", "program": "dft", "energy_above_hull_meV_per_atom": 0, "magnetic_order": "none"}, "notes_on_the_results": {"notes": ["Every transition is moved up by 0.67 eV, which makes the least direct gap 3.40 eV, as in HSE06. That is also its band gap.", "The transition across r²SCAN's least direct gap, at Γ, is allowed: its Kane energy 2|p|²/m is 11.14 eV, as a mean over polarisations (11 across c and 12 along c). That is summed over the 3 transitions within about 0.03 eV of the lowest.", "The polarisations' onsets lie close together: their spread, from where one reaches 1 per μm to where all do, is 0.03 eV.", "Up to 10 eV, the mean ε₂, smoothed by 0.1 eV, has peaks of 13 at 7.1 eV and 8.9 at 8.7 eV."]}, "run_times": {"this_property": ["HSE06 single point with band energies (12 atoms, 49 k-points, bands at 1 k-point): 22 s on 16 vCPUs (Intel Xeon).", "r²SCAN single point with independent-particle optics (12 atoms, 100 k-points, 100 bands, k·p interpolation between the k-points): 49 s on 4 vCPUs (Intel Xeon).", "r²SCAN single point with independent-particle optics (12 atoms, 100 k-points, 1 k-point for the optics, 22 empty bands): 29 s on 4 vCPUs (Intel Xeon).", "Together these used 11 vCPU-minutes."]}}